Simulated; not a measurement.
{"formula": "LiMoSiO4", "space_group": "Cmcm", "property": "a calculation that gave no result", "of": {"calculation": "magnetocrystalline anisotropy", "settings": {"functional": "r2SCAN", "self-consistent": false}}, "method": {"name": "magnetocrystalline anisotropy, for the crystal as relaxed in r²SCAN+U (U = 2.7 eV on Mo)", "program": "dft"}, "notes": ["The remaining notes are on the crystal's structure and ground state.", "The gap in r²SCAN+U may be too narrow, but a U on Mo or W can also open a gap in a crystal that is really a metal.", "r²SCAN+U can choose the wrong magnetic order, or give one to a crystal that really has none."], "caution": "The crystal's structure or ground state is in some doubt; see the notes after the results.", "structure": {"cell": {"a": 5.612, "b": 8.491, "c": 6.161}, "sites": [["Li", "4c", 0, 0.3372, 0.25], ["Mo", "4a", 0, 0, 0], ["Si", "4c", 0, 0.6502, 0.25], ["O", "8f", 0, 0.2464, 0.5326], ["O", "8g", 0.2309, 0.5258, 0.25]], "relaxed_in": "r²SCAN+U (U = 2.7 eV on Mo)", "starting_structure": "a calculated one from the Alexandria database"}, "ground_state": {"method": "r²SCAN+U", "program": "dft", "energy_above_hull_meV_per_atom": 0, "magnetic_order": "antiferromagnetic"}, "notes_on_the_results": {"notes": ["The anisotropy is not settled, since second variation couldn't be solved, and self-consistent runs alone aren't made for an order of so low a symmetry. The finest k-mesh has 36 points, with a smearing of 0.05 eV.", "The remaining notes are on the crystal's structure and ground state.", "A U works against bonds between atoms of Mo or W, and favours moments in their place. In this crystal, atoms of Mo or W have moments, and their polyhedra share edges or faces. Not all such neighbours really bond. But if these do, their moments, their couplings and the gap may be false, and a form with shorter bonds may be more stable. An oxide may also seem much more stable than it is: of 36 with such moments, the U lowered the energy above the hull in 28, and by over 100 meV per atom in 11."]}, "run_times": {"this_calculation": ["r²SCAN single point with force-theorem magnetic anisotropy, stopped by an error (28 atoms, 36 k-points, spin-polarised): 39 s on 16 vCPUs (Intel Xeon).", "r²SCAN single point (28 atoms, 36 k-points, spin-polarised): 17 s on 16 vCPUs (Intel Xeon).", "pymatgen, Ewald sums of magnetic dipoles: 1 s on 4 vCPUs (Intel Xeon).", "Together these used 15 vCPU-minutes."]}}